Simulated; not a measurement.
{"formula": "MnVO(PO4)", "space_group": "P-1", "property": "lattice thermal conductivity", "of": {"temperature_K": 300}, "method": {"name": "the phonons' Boltzmann equation with three-phonon, four-phonon and isotope scattering but none by spins, and wave-like tunnelling between branches, on forces from r²SCAN+U", "program": "The DFT code, phono3py 4.13 and FourPhonon 1.3, with our own scripts for the force constants", "known_error": "In our test of r²SCAN near 300 K on 44 crystals that are bonded in three dimensions, it lay typically 13% above single crystals' measured values and 50% above polycrystals', and one in ten was off by a factor of 2. None of those was a metal or a magnet, or held hydrogen."}, "notes": ["The crystal is taken as perfectly ordered, and any mixing of its elements on one kind of site, as in a solid solution, would usually lower the conductivity, and greatly if their masses differ widely.", "The conductivity is a mean over directions, for the perfect lattice as it is at 0 K, whether or not that survives to this temperature.", "The force constants were fitted to the forces in 70 randomly displaced supercells, with Born charges found by perturbation theory with PBEsol+U, on the crystal as relaxed in that, with a U of 3.9 eV on Mn and 2.4 eV on V.", "The forces are those of the antiferromagnetic state that was calculated, at 0 K. Heat that the spins carry is left out, and so is their scattering of phonons. That scattering would lower the lattice's part, above all where the spins are disordered. In our test at 300 K, MnF₂, MnO and MnTe, and NiO and Fe₂O₃ with a U, came out at 0.7 to 1.4 times their measured conductivities, but Cr₂O₃ at 3.4 times.", "The strongest bonds set the cubic forces' share, which says little of a loosely held atom.", "The carriers' medians are weighted by the heat that each mode carries, and that of the free path needn't be the product of the other two. These medians follow whichever modes still carry the heat, so more scattering can raise them.", "Branches are counted from the lowest at each wavevector.", "The phonons' mesh has 441 wavevectors, and a listed mode's share of the heat is that of all its equivalent wavevectors together. The modes nearest Γ also stand for the longer waves that the mesh misses, so their shares, and those of the lowest frequencies, depend on the mesh.", "Tunnelling between branches is in the conductivity, and is left out of the shares of the heat and of the medians.", "The heat capacity and the diffusivity too are the vibrations' alone.", "Wavevectors q are in the reciprocal axes of the conventional cell.", "The remaining notes are on the crystal's structure and ground state.", "In our tests on oxides, the gap in r²SCAN with a U missed measured ones by 0.5 eV on average, and was about as often too wide as too narrow.", "r²SCAN+U can choose the wrong magnetic order, or give one to a crystal that really has none."], "structure": {"cell": {"a": 5.065, "b": 6.433, "c": 6.524, "alpha": 109.55, "beta": 107.04, "gamma": 98.56}, "sites": [["Mn", "2i", 0.1196, 0.244, 0.0317], ["V", "2i", 0.3375, 0.8666, 0.7401], ["P", "2i", 0.3371, 0.3147, 0.61], ["O", "2i", 0.0919, 0.288, 0.3881], ["O", "2i", 0.2255, 0.1664, 0.7262], ["O", "2i", 0.2743, 0.9603, 0.045], ["O", "2i", 0.4093, 0.7583, 0.4464], ["O", "2i", 0.4407, 0.5699, 0.7826]], "relaxed_in": "r²SCAN+U (U = 1.7 eV on Mn and 1 eV on V)", "starting_structure": "a calculated one from the Open Quantum Materials Database"}, "values": {"conductivity_W_per_m_K": 7.2, "conductivity_by_axis_W_per_m_K": {"a": 8.1, "b": 6.8, "c": 5.8}, "principal_conductivities_W_per_m_K": [5.5, 7.2, 8.8], "isotopically_pure_conductivity_W_per_m_K": 7.2, "conductivity_in_100_nm_grains_W_per_m_K": 4.8, "conductivity_by_axis_within_one_100_nm_grain_W_per_m_K": {"a": 5.3, "b": 4.6, "c": 4.0}, "frequency_below_which_heat_is_carried_in_100_nm_grains_cm-1": {"50%": 91, "90%": 245}, "percent_of_heat_by_the_lowest_three_branches_in_100_nm_grains": 67, "lattice_thermal_diffusivity_mm2_per_s": 2.9, "isochoric_heat_capacity_MJ_per_m3_K": 2.46, "heat_carriers": {"median_free_path_nm": 40, "median_speed_km_per_s": 3.2, "median_lifetime_ps": 11, "percent_of_heat_capacity_that_carries_half_the_heat": 0.86}, "frequency_below_which_heat_is_carried_cm-1": {"50%": 70, "90%": 204}, "percent_of_heat_by_frequency_cm-1": {"0 to 50": 25, "50 to 100": 47, "100 to 150": 11, "150 to 200": 7, "200 to 250": 4, "250 to 300": 2, "over 300": 4}, "percent_of_heat_by_branch": {"1": 32, "2": 25, "3": 21, "4": 2, "5": 2, "6": 2, "7 to 48": 16}, "modes_that_carry_the_most_heat": [{"branch": 1, "at": "q = (1/9, 0, 0)", "equivalent_wavevectors": 2, "frequency_cm-1": 25, "speed_km_per_s": 3.1, "lifetime_ps": 130, "percent_of_heat": 3.2}, {"branch": 2, "at": "q = (1/9, 0, 0)", "equivalent_wavevectors": 2, "frequency_cm-1": 31, "speed_km_per_s": 3.8, "lifetime_ps": 72, "percent_of_heat": 2.7}, {"branch": 3, "at": "q = (0, 1/7, 0)", "equivalent_wavevectors": 2, "frequency_cm-1": 57, "speed_km_per_s": 6.6, "lifetime_ps": 21, "percent_of_heat": 2.4}, {"branch": 1, "at": "q = (0, 0, 1/7)", "equivalent_wavevectors": 2, "frequency_cm-1": 26, "speed_km_per_s": 3.2, "lifetime_ps": 80, "percent_of_heat": 2.2}, {"branch": 3, "at": "q = (1/9, 0, 0)", "equivalent_wavevectors": 2, "frequency_cm-1": 57, "speed_km_per_s": 7.0, "lifetime_ps": 16, "percent_of_heat": 2.1}, {"branch": 1, "at": "q = (0, 1/7, −1/7)", "equivalent_wavevectors": 2, "frequency_cm-1": 27, "speed_km_per_s": 2.9, "lifetime_ps": 82, "percent_of_heat": 1.9}, {"branch": 2, "at": "q = (0, 1/7, 0)", "equivalent_wavevectors": 2, "frequency_cm-1": 33, "speed_km_per_s": 4.4, "lifetime_ps": 37, "percent_of_heat": 1.9}, {"branch": 3, "at": "q = (1/9, −1/7, 0)", "equivalent_wavevectors": 2, "frequency_cm-1": 57, "speed_km_per_s": 5.7, "lifetime_ps": 22, "percent_of_heat": 1.9}], "heat_capacity_weighted_anharmonic_linewidth_percent_of_frequency": 1.4, "cubic_forces_at_classical_thermal_displacements_percent_of_harmonic": 14, "four_phonon_percent_of_heat_carrying_phonons_scattering": 6, "tunnelling_percent_of_conductivity": 5}, "ground_state": {"method": "r²SCAN+U", "program": "dft", "energy_above_hull_meV_per_atom": 49, "magnetic_order": "antiferromagnetic"}, "notes_on_the_results": {"notes": ["The direction of the lowest principal value lies 23° from c.", "The conductivity would be 7% higher without four-phonon scattering, and unchanged in the relaxation-time approximation.", "Our own correction for the longest sound waves, which phono3py's mesh samples poorly, gives 15% of the conductivity.", "The grains' walls are taken to scatter every phonon. The conductivity in grains includes 0.33 W/(m K) of tunnelling, which was calculated again with the walls' scattering added to the modes' widths. The values by axis within one grain include tunnelling.", "Tunnelling isn't calculated again for the mean values without four-phonon scattering and with one isotope of each element, but is held at 0.33 W/(m K).", "By the fitted force constants, the lowest optical mode at Γ is 118 cm⁻¹, with 72% of its kinetic energy on Mn, 13% on O and 11% on V; and the lowest mode of the waves that double the cell, at q = (0, 1/2, 1/2), is 72 cm⁻¹, with 35% of its kinetic energy on Mn, 31% on O, 23% on V and 11% on P. A mode can be low because its atoms are heavy, so these shares needn't show which atom is held most loosely.", "A separate calculation of its harmonic spectrum, by frozen waves, found no imaginary mode at its own wavevectors."]}, "run_times": {"this_property": ["Drawing of randomly displaced supercells: 4 s on 4 vCPUs (Intel Xeon).", "r²SCAN+U single point, 74 runs (spin-polarised): from 60 s (96 atoms, 6 k-points) to 13 min (160 atoms, 12 k-points) on 16 vCPUs, summing to 4.8 h.", "PBEsol+U single point, 3 runs (32 atoms, spin-polarised): from 15 s (30 k-points) to 45 s (120 k-points) on 16 vCPUs (Intel Xeon), summing to 85 s.", "PBEsol+U search for the lowest filling of the orbitals (32 atoms, 8 k-points, spin-polarised, light settings): 3.6 min on 4 vCPUs (Intel Xeon).", "PBEsol+U relaxation (32 atoms, 30 k-points, spin-polarised, 6 steps): 39 s on 16 vCPUs (Intel Xeon).", "PBEsol+U single point with band energies, 2 runs (32 atoms, 120 k-points, spin-polarised): 27 s (bands at 77 k-points) and 40 s (bands at 30 k-points) on 16 vCPUs.", "PBEsol+U DFPT permittivity and Born charges with their ground state (32 atoms, 48 k-points, further k-points of its own for the field's response, spin-polarised): 4.6 min on 16 vCPUs (Intel Xeon).", "phono3py and FourPhonon, phonon Boltzmann transport with three-phonon scattering and randomly sampled four-phonon processes, after a fit of force constants to given forces (16 atoms, 441 three-phonon q-points): 10 min on 16 vCPUs (AMD EPYC).", "Together these used 82 vCPU-hours."]}}